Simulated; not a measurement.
{"formula": "Cs6O2Te", "space_group": "P31m", "property": "relaxed structure and formation energy", "method": {"name": "r²SCAN+rVV10", "program": "dft"}, "notes": ["DFT took every step of the relaxation. No distortion of lower symmetry was looked for, except any that an order of spins or orbitals brings, so the crystal may be unstable against one.", "The values with spin–orbit coupling rest on a further run, with no atom moved. All the others leave it out.", "The hull is built from a list of measured and predicted phases of these elements, in the same method. Most of those were relaxed by a learned potential and then loosely by DFT, which in a few left the potential's cell as it was.", "A label such as Cs1 counts that element's sites, in the structure's order.", "The formation energy is relative to bcc Cs, O₂ molecules and trigonal Te.", "Our list of phases has no other structure of this formula, so none was compared.", "The gap in r²SCAN+rVV10 is typically 20 to 30% too narrow, by our tests."], "values": {"formation_energy_eV_per_atom": -1.196, "energy_above_hull_meV_per_atom": 53, "cohesive_energy_eV_per_atom": 2.63, "band_gap_eV": 1.79, "gap_is_direct": false, "least_direct_gap_eV": 1.81, "density_g_per_cm3": 4.3, "volume_Å3_per_atom": 41.08, "magnetic_order": "none", "formation_energy_with_spin_orbit_eV_per_atom": -1.196, "band_gap_with_spin_orbit_eV": 1.75, "least_direct_gap_with_spin_orbit_eV": 1.81, "dimensions_of_bonding": 3, "is_polar": true, "nearest_neighbours_Å": {"Cs–O": 2.83, "Cs–Te": 3.9}, "neighbours": {"Cs1": "2 O at 2.83 Å (100° apart), 5 Cs (1 at 3.64 and 4 at 3.88 Å) and 1 Te at 3.90 Å", "Cs2": "2 O at 2.83 Å (100° apart), 6 Cs (1 at 3.64, 4 at 3.78 and 1 at 4.15 Å) and 2 Te at 3.91 and 4.40 Å", "O": "6 Cs at 2.83 Å [distorted OCs₆ trigonal prism]", "Te": "9 Cs (3 at 3.90, 3 at 3.91 and 3 at 4.40 Å)"}, "lowest_mixture_of_other_formulas": [{"formula": "Cs2O", "space_group": "R-3m", "share_of_atoms": 0.5, "formation_energy_eV_per_atom": -1.195, "structure_is_from": "the Materials Project"}, {"formula": "Cs6OTe2", "space_group": "Fm-3m", "share_of_atoms": 0.5, "formation_energy_eV_per_atom": -1.304, "structure_is_by_analogy": true}], "energy_above_that_mixture_meV_per_atom": 53, "lower_form_from_a_second_start": {"space_group": "P31m", "cell": {"a": 7.637, "c": 6.822}, "sites": [["Cs", "3c", 0.315, 0, 0], ["Cs", "3c", 0.5236, 0, 0.4518], ["O", "2b", "1/3", "2/3", 0.1822], ["Te", "1a", 0, 0, 0.5226]]}}, "structure": {"cell": {"a": 7.496, "c": 7.599}, "sites": [["Cs", "3c", 0.423, 0, 0], ["Cs", "3c", 0.5362, 0, 0.4652], ["O", "2b", "1/3", "2/3", 0.2275], ["Te", "1a", 0, 0, 0.7006]], "relaxed_in": "r²SCAN+rVV10", "before_relaxation": {"source": "a calculated one, made by putting other elements into a structure from the Materials Project or the Crystallography Open Database and relaxing it with the learned potential PET-OMat", "space_group": "P31m", "cell": {"a": 7.731, "c": 7.945}, "sites": [["Cs", "3c", 0.3714, 0, 0], ["Cs", "3c", 0.55, 0, 0.4305], ["O", "2b", "1/3", "2/3", 0.1998], ["Te", "1a", 0, 0, 0.6512]]}}, "notes_on_the_results": {"notes": ["Started from a learned potential's guess instead, DFT relaxes the crystal into another form, with space group P31m and 38.29 Å³ per atom, which is 5 meV per atom lower.", "Neighbours in that form: Cs1 has 2 O at 2.90 Å (99° apart), 4 Cs (1 at 3.47, 1 at 4.06 and 2 at 4.17 Å) and 2 Te at 4.05 and 4.30 Å. Cs2 has 2 O at 2.88 Å (100° apart), 5 Cs (1 at 3.47 and 4 at 3.83 Å) and 2 Te at 3.67 and 4.03 Å. O has 6 Cs (3 at 2.88 and 3 at 2.90 Å). Te has 12 Cs at 3.67 to 4.30 Å.", "The other values and the later notes are of the crystal, and not of that form.", "No moments survive from a start with parallel spins.", "The band gap is indirect, from a point near k = (0.2, 0.07, 0) to Γ. At their nearest, the two edges' k-points lie 0.23 Å⁻¹ apart. The least direct gap lies at Γ. Here k is in the reciprocal axes of the conventional cell."], "on_the_method": {"known_error": "On compounds with a large volume per atom in our tests, it missed measured formation enthalpies by 0.06 eV per atom and volumes by 1.7% on average. Its competing phases and elements may have used any of our builds. Put on one zero, their energies agreed within 0.13 meV per atom in nine of ten, but about one magnetic run in fifty ended in another state."}}, "run_times": {"relaxation_and_ground_state": ["r²SCAN+rVV10 single point, 3 runs (9 atoms, 3×3×3 k-mesh): from 12 s to 32 s (spin-polarised) on 4 vCPUs (Intel Xeon), summing to 68 s.", "r²SCAN+rVV10 relaxation, 4 runs (9 atoms): from 16 s (36 k-points, 2 steps) to 32 s (3×3×3 k-mesh, 11 steps) on 4 vCPUs (Intel Xeon), summing to 89 s.", "r²SCAN+rVV10 relaxation, 2 runs (9 atoms, 2 steps): 6 s (150 k-points) and 9 s (5×5×5 k-mesh) on 16 vCPUs (Intel Xeon).", "r²SCAN+rVV10 single point with band energies, 2 runs (9 atoms, 3×3×3 k-mesh): 15 s (bands at 17 k-points) and 16 s (bands at 38 k-points) on 4 vCPUs (Intel Xeon).", "r²SCAN+rVV10+SOC single point with band energies (9 atoms, 3×3×3 k-mesh, bands at 10 k-points): 13 s on 16 vCPUs (Intel Xeon).", "Together these used 20 vCPU-minutes."]}}